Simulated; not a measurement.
{"formula": "CaPtZnGe2", "space_group": "I-4m2", "property": "Bader charges", "method": {"name": "r²SCAN, with Bader's analysis of the density", "program": "our DFT code", "known_error": "In our tests on over 100 crystals, our DFT code's and VASP's mean charges of an element differed by 0.01 e in the median, and by about 0.3 e at most, in perchlorates, where our DFT code's match a calculation with all the electrons."}, "notes": ["A Bader charge is not an oxidation state: in a salt it's usually smaller, and in an alloy it also counts how the atoms share the space.", "Our own script averages the atoms' charges, and gives any maximum of the density on a bond between two like atoms of a non-metal or metalloid to those atoms.", "Electrons between the atoms, as in an electride, count as an atom's unless the density has a maximum there.", "The values leave out spin–orbit coupling."], "structure": {"cell": {"a": 4.182, "c": 10.618}, "sites": [["Ca", "2a", 0, 0, 0], ["Pt", "2c", 0, 0.5, 0.25], ["Zn", "2d", 0, 0.5, 0.75], ["Ge", "4e", 0, 0, 0.3835]], "relaxed_in": "r²SCAN", "starting_structure": "a calculated one from the Alexandria database"}, "values": {"mean_charges_e": {"Ca": 1.42, "Pt": -1.06, "Zn": 0.32, "Ge": -0.34}, "mean_basin_volumes_Å3": {"Ca": 13.8, "Pt": 24.2, "Zn": 14.2, "Ge": 20.3}}, "ground_state": {"method": "r²SCAN", "program": "our DFT code", "energy_above_hull_meV_per_atom": 39, "magnetic_order": "none"}, "run_times": {"this_property": ["Our DFT code, r²SCAN single point with Bader charges (5 atoms, 972 k-points): 28 s on 4 vCPUs (Intel Xeon)."]}}